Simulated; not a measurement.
{"formula": "MgCdZn2O4", "space_group": "I-42m", "property": "relaxed structure and formation energy", "method": {"name": "r²SCAN", "program": "dft", "known_error": "On oxides and halides in our tests, it missed measured formation enthalpies by 0.07 eV per atom and volumes by 1% on average. Its competing phases and elements may have used any of our builds. Put on one zero, their energies agreed within 0.13 meV per atom in nine of ten, but about one magnetic run in fifty ended in another state."}, "notes": ["A learned potential took the relaxation's first steps, and DFT finished it. No distortion of lower symmetry was looked for, except any that an order of spins or orbitals brings, so the crystal may be unstable against one.", "The hull is built from a list of measured and predicted phases of these elements, in the same method. Most of those were relaxed by a learned potential and then loosely by DFT, which in a few left the potential's cell as it was.", "The formation energy is relative to hcp Mg, hcp Cd, hcp Zn and O₂ molecules.", "Our list of phases has no other structure of this formula, so none was compared.", "The gap of an oxide of Zn, Cd, In or tetravalent Sn in r²SCAN is often half the real one."], "values": {"formation_energy_eV_per_atom": -1.804, "energy_above_hull_meV_per_atom": 72, "cohesive_energy_eV_per_atom": 3.94, "band_gap_eV": 1.33, "gap_is_direct": true, "least_direct_gap_eV": 1.33, "density_g_per_cm3": 5.39, "volume_Å3_per_atom": 12.77, "magnetic_order": "none", "dimensions_of_bonding": 3, "is_polar": false, "nearest_neighbours_Å": {"Mg–O": 1.96, "Zn–O": 1.99, "Cd–O": 2.18}, "neighbours": {"Mg": "4 O at 1.96 Å [MgO₄ tetrahedron, angles 103 to 113°]", "Cd": "4 O at 2.18 Å [CdO₄ tetrahedron]", "Zn": "4 O at 1.99 Å [ZnO₄ tetrahedron, angles 107 to 115°]", "O": "1 Mg at 1.96 Å, 2 Zn at 1.99 Å and 1 Cd at 2.18 Å"}, "shortest_distances_of_other_pairs_Å": {"Mg–Zn": 3.29, "Cd–Zn": 3.29, "Mg–Cd": 3.33, "Zn–Zn": 3.33}, "lowest_mixture_of_other_formulas": [{"formula": "ZnO", "space_group": "P6_3mc", "share_of_atoms": 0.5, "formation_energy_eV_per_atom": -1.636, "structure_is_from": "the Materials Project"}, {"formula": "CdO", "space_group": "Fm-3m", "share_of_atoms": 0.25, "formation_energy_eV_per_atom": -1.257, "structure_is_from": "the Materials Project"}, {"formula": "MgO", "space_group": "Fm-3m", "share_of_atoms": 0.25, "formation_energy_eV_per_atom": -2.973, "structure_is_from": "the Materials Project"}], "energy_above_that_mixture_meV_per_atom": 72}, "structure": {"cell": {"a": 4.715, "c": 9.195}, "sites": [["Mg", "2a", 0, 0, 0], ["Cd", "2b", 0, 0, 0.5], ["Zn", "4d", 0, 0.5, 0.25], ["O", "8i", 0.2293, 0.2293, 0.1334]], "relaxed_in": "r²SCAN", "before_relaxation": {"source": "a calculated one from the Alexandria database", "space_group": "I-42m", "cell": {"a": 4.784, "c": 9.357}, "sites": [["Mg", "2a", 0, 0, 0], ["Cd", "2b", 0, 0, 0.5], ["Zn", "4d", 0, 0.5, 0.25], ["O", "8i", 0.229, 0.229, 0.1329]]}}, "notes_on_the_results": {"notes": ["Through its 4 O, Mg shares corners with 4 Cd and 8 Zn. Through its 4 O, Cd shares corners with 4 Mg and 8 Zn. Through its 4 O, Zn shares corners with 4 Mg, 4 Cd and 4 Zn (Zn–O–Zn 114°).", "No moments survive from a start with parallel spins.", "The band gap is direct, at Γ."]}, "run_times": {"relaxation_and_ground_state": ["The learned potential PET-MAD, first guess at the structure, which DFT may not use (8 atoms): 10 s on 4 vCPUs (Intel Xeon).", "r²SCAN single point, 2 runs (8 atoms): 8 s (5×5×5 k-mesh, spin-polarised) and 9 s (400 k-points) on 4 vCPUs (AMD EPYC).", "r²SCAN relaxation (8 atoms, 5×5×5 k-mesh, 4 steps): 10 s on 4 vCPUs (Intel Xeon).", "r²SCAN single point with band energies, 2 runs (8 atoms, 5×5×5 k-mesh): 5 s (bands at 3 k-points) and 10 s (bands at 70 k-points) on 4 vCPUs (Intel Xeon).", "Together these used 3.5 vCPU-minutes."]}}